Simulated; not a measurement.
{"material": "Sn(100) on Y₂Si₂O₇(110) (thortveitite structure)", "family": "metal films on oxides and halides", "design": {"metal": "Sn(100)", "substrate": "Y2Si2O7(110)"}, "interface": "Sn(100) on Y₂Si₂O₇(110) (thortveitite structure)", "metal_structure": "β-tin", "model": "A clean film on a clean face, at 0 K. It is strained to a common cell with at least six of its atoms to a layer, and never to a smaller one or a multiple of that, even where the two lattices match, so it usually meets the face at many different sites. The work of adhesion is the work to part them, or twice the metal's surface energy if that is less. The contact angle follows from it by the Young–Dupré equation.", "method": "r²SCAN+rVV10 with PAW at 450 eV, in the DFT code. The learned potential PET-MAD searched for the face's reconstruction and the film's placing, and DFT relaxed the lowest that it found, with the ceramic's lower half held and the film's outer layers rigid. There is no dipole correction. Each material's crystal and surface energy, and an insulator's band edges, were calculated once beforehand, and aren't among this design's timed runs.", "check_against_measurements": {"summary": "The work of adhesion was compared with published wetting, mostly read at second hand (Harding 1970, Ogino 1973, Li 1992, Gladkikh 2015, and others). Nearly all is of liquid drops, whose works were divided by 0.78, the median ratio of the liquids' measured tensions to the calculated surface energies. On 46 pairs, changes were 0.73 J/m² off, against 0.84 for predicting none, but changes of substrate alone were no better than predicting none, and Fe, Co and Ni on silica came out about 1 J/m² too low. So the least change is supported only for a change of metal. A single contact angle, fitted to all pairs, does better, at 0.60. Pairs that reacted in the laboratory were left out, though some are allowed here, such as Ti on MgO. The angle was not scored, and the height and the barrier are unchecked. Three pairs that were found later, on Y₂O₃ and BaTiO₃, were missed by 0.4 to 0.6 J/m², and leave those figures nearly as they are. Only 16 of the listed crystals were compared, so the rest are unchecked, as are films of Sb, Bi and compounds.", "properties": {"work of adhesion": {"bar": "missed, with an error in a change of 0.73 J/m² where at most 0.45 was allowed, and 73% of signs right where 80% were needed", "least_change_taken_as_resolved": "0.8 J/m²"}}, "failed": {"a work of adhesion's change between two substrates": "an error in a change of 0.68 J/m², against a bar of 0.45 and 0.60 for predicting no change"}}, "work_of_adhesion_J_per_m2": 0.53, "work_to_part_J_per_m2": 0.53, "work_to_part_before_sides_relax_J_per_m2": 0.66, "work_to_part_by_PET_MAD_J_per_m2": 0.27, "given_back_as_sides_relax_J_per_m2": {"film": 0.04, "ceramic": 0.09}, "contact_angle_degrees": 96, "metal_surface_energy_J_per_m2": 0.59, "ceramic_surface_energy_mean_of_both_faces_J_per_m2": 1.31, "first_layer_above_highest_ceramic_atom_angstrom": 2.45, "first_layer_to_nearest_ceramic_atom": {"Sn–O": {"least_angstrom": 2.34, "mean_angstrom": 3.09, "film_atoms": 12, "film_atoms_near_the_least": 3, "near_means_within_angstrom": 0.35}, "Sn–Y": {"least_angstrom": 3.3, "mean_angstrom": 3.65, "film_atoms": 12, "film_atoms_near_the_least": 5, "near_means_within_angstrom": 0.35}, "Sn–Si": {"least_angstrom": 3.49, "mean_angstrom": 4.1, "film_atoms": 12, "film_atoms_near_the_least": 4, "near_means_within_angstrom": 0.35}}, "in_the_top_angstrom_of_a_cell_of_the_bare_face": "2 O, 1 Y and 1 Si", "area_angstrom2": 105.7, "film_principal_strains": [-0.002, -0.046], "angle_as_laid_between_film_shortest_in_plane_bond_and_face_shortest_repeat_degrees": 73.5, "k_mesh": [3, 2, 1], "electron_barrier_with_HSE06_edges_eV": 2.56, "ceramic_HSE06_gap_on_its_mesh_eV": 6.62, "barrier_range_over_the_middle_atoms_eV": 0.52, "barrier_definition": "The bulk's HSE06 conduction edge, lined up on the electrostatic potential at the slab's middle atoms, less the slab's r²SCAN+rVV10 Fermi level. The range is the span of those atoms' line-ups. That span is between single sites of a thin, relaxed slab, and isn't the mean's error. In 173 test designs the innermost atoms alone moved the mean by at most about 0.25 eV.", "bulk_HSE06_and_r2SCAN_edges_seconds_on_16_CPUs": 20, "crystals": ["Y₂Si₂O₇ is indexed in C2/m, with a = 6.875 Å, b = 8.963 Å, c = 4.717 Å, β = 101.7°, as DFT relaxed it. It started from the Crystallography Open Database's entry 2013549, which PET-MAD relaxed first."], "structure_relaxed_by_PET_MAD": {"cell_angstrom": [[-9.434, 0.0, 0.0], [-3.318, -11.209, 0.0], [0.0, 0.0, 32.186]], "elements": ["O", "O", "O", "O", "O", "O", "O", "O", "Y", "Y", "Y", "Y", "Si", "Si", "Si", "Si", "O", "O", "O", "O", "O", "O", "O", "O", "O", "O", "O", "O", "Si", "Si", "Si", "Si", "Y", "Y", "Y", "Y", "O", "O", "O", "O", "O", "O", "O", "O", "O", "O", "O", "O", "O", "O", "O", "O", "Y", "Y", "Y", "Y", "Si", "Si", "Si", "Si", "O", "O", "O", "O", "O", "O", "O", "O", "O", "O", "O", "O", "Si", "Si", "Si", "Si", "Y", "Y", "Y", "Y", "O", "O", "O", "O", "O", "O", "O", "O", "Sn", "Sn", "Sn", "Sn", "Sn", "Sn", "Sn", "Sn", "Sn", "Sn", "Sn", "Sn", "Sn", "Sn", "Sn", "Sn", "Sn", "Sn", "Sn", "Sn", "Sn", "Sn", "Sn", "Sn", "Sn", "Sn", "Sn", "Sn", "Sn", "Sn", "Sn", "Sn", "Sn", "Sn", "Sn", "Sn", "Sn", "Sn", "Sn", "Sn", "Sn", "Sn", "Sn", "Sn", "Sn", "Sn", "Sn", "Sn"], "positions_angstrom": [[-6.94, -2.577, 5.726], [-2.223, -2.577, 5.726], [-6.241, -8.182, 5.726], [-10.958, -8.182, 5.726], [-3.75, -4.874, 5.5], [-8.467, -4.874, 5.5], [-12.484, -10.479, 5.5], [-7.768, -10.479, 5.5], [-5.968, -0.68, 6.073], [-1.251, -0.68, 6.073], [-5.269, -6.285, 6.073], [-9.986, -6.285, 6.073], [-7.618, -3.858, 6.428], [-2.901, -3.858, 6.428], [-6.918, -9.462, 6.428], [-11.635, -9.462, 6.428], [-6.497, -4.857, 7.148], [-1.78, -4.857, 7.148], [-5.798, -10.462, 7.148], [-10.514, -10.462, 7.148], [-8.536, -3.304, 7.691], [-3.819, -3.304, 7.691], [-7.837, -8.909, 7.691], [-3.12, -8.909, 7.691], [-5.314, -1.093, 8.093], [-0.597, -1.093, 8.093], [-4.614, -6.698, 8.093], [-9.331, -6.698, 8.093], [-4.444, -2.289, 8.805], [-9.161, -2.289, 8.805], [-3.745, -7.894, 8.805], [-8.462, -7.894, 8.805], [-6.103, -5.302, 9.303], [-10.82, -5.302, 9.303], [-5.404, -10.906, 9.303], [-10.121, -10.906, 9.303], [-7.989, -1.587, 9.692], [-3.272, -1.587, 9.692], [-7.29, -7.192, 9.692], [-2.573, -7.192, 9.692], [-5.394, -3.239, 9.723], [-10.11, -3.239, 9.723], [-4.694, -8.843, 9.723], [-9.411, -8.843, 9.723], [-7.514, -4.596, 10.905], [-2.808, -4.592, 10.834], [-6.819, -10.181, 10.857], [-11.532, -10.207, 10.933], [-5.69, -0.554, 11.094], [-0.964, -0.577, 11.098], [-4.999, -6.178, 11.074], [-9.697, -6.166, 11.11], [-6.845, -2.505, 11.384], [-2.148, -2.495, 11.38], [-6.159, -8.099, 11.405], [-10.862, -8.101, 11.355], [-8.452, -5.484, 11.898], [-3.745, -5.48, 11.823], [-7.76, -11.061, 11.85], [-12.47, -11.126, 11.905], [-8.303, -1.109, 12.648], [-3.598, -1.008, 12.635], [-7.607, -6.658, 12.676], [-2.913, -6.664, 12.589], [-4.242, -4.301, 12.843], [-8.998, -4.337, 12.943], [-3.588, -10.035, 13.003], [-8.282, -9.855, 12.853], [-6.362, -2.95, 13.545], [-1.605, -2.785, 13.542], [-5.589, -8.446, 13.599], [-10.402, -8.445, 13.521], [-5.171, -3.923, 14.152], [-9.983, -3.871, 14.168], [-4.523, -9.525, 14.251], [-9.278, -9.492, 14.106], [-7.531, -1.504, 14.676], [-2.933, -1.43, 14.674], [-6.88, -7.059, 14.721], [-2.226, -7.024, 14.612], [-9.121, -3.006, 15.267], [-4.333, -2.99, 15.154], [-8.466, -8.602, 15.21], [-3.594, -8.652, 15.288], [-5.709, -5.296, 14.783], [-10.676, -5.16, 14.796], [-5.232, -10.772, 14.944], [-9.869, -10.839, 14.713], [-8.036, -5.96, 17.733], [-11.188, -6.107, 17.794], [-11.303, -11.588, 17.771], [-14.333, -5.944, 17.757], [-14.419, -11.631, 17.846], [-17.527, -11.651, 17.652], [-9.339, -3.212, 17.492], [-12.483, -3.28, 17.873], [-12.617, -8.881, 17.556], [-15.627, -3.18, 17.782], [-15.635, -8.79, 17.899], [-9.212, -8.816, 17.359], [-6.586, -3.21, 20.724], [-9.719, -3.245, 20.833], [-9.795, -8.838, 20.792], [-12.871, -3.224, 20.823], [-12.951, -8.839, 20.837], [-16.108, -8.812, 20.77], [-7.844, -6.003, 20.663], [-10.992, -6.053, 20.734], [-11.075, -11.618, 20.69], [-14.125, -6.02, 20.746], [-14.206, -11.642, 20.798], [-17.353, -11.61, 20.642], [-8.383, -6.026, 23.753], [-11.528, -6.026, 23.753], [-11.614, -11.63, 23.753], [-14.672, -6.026, 23.753], [-14.759, -11.63, 23.753], [-17.904, -11.63, 23.753], [-9.126, -3.223, 23.753], [-12.27, -3.223, 23.753], [-12.357, -8.828, 23.753], [-15.415, -3.223, 23.753], [-15.502, -8.828, 23.753], [-9.213, -8.828, 23.753], [-6.767, -3.223, 26.686], [-9.912, -3.223, 26.686], [-9.999, -8.828, 26.686], [-13.056, -3.223, 26.686], [-13.143, -8.828, 26.686], [-16.288, -8.828, 26.686], [-7.597, -6.025, 26.686], [-10.742, -6.025, 26.686], [-10.828, -11.63, 26.686], [-13.886, -6.025, 26.686], [-13.973, -11.63, 26.686], [-17.118, -11.63, 26.686]]}, "structure_relaxed_by_DFT": {"cell_angstrom": [[-9.434, 0.0, 0.0], [-3.318, -11.209, 0.0], [0.0, 0.0, 32.186]], "elements": ["O", "O", "O", "O", "O", "O", "O", "O", "Y", "Y", "Y", "Y", "Si", "Si", "Si", "Si", "O", "O", "O", "O", "O", "O", "O", "O", "O", "O", "O", "O", "Si", "Si", "Si", "Si", "Y", "Y", "Y", "Y", "O", "O", "O", "O", "O", "O", "O", "O", "O", "O", "O", "O", "O", "O", "O", "O", "Y", "Y", "Y", "Y", "Si", "Si", "Si", "Si", "O", "O", "O", "O", "O", "O", "O", "O", "O", "O", "O", "O", "Si", "Si", "Si", "Si", "Y", "Y", "Y", "Y", "O", "O", "O", "O", "O", "O", "O", "O", "Sn", "Sn", "Sn", "Sn", "Sn", "Sn", "Sn", "Sn", "Sn", "Sn", "Sn", "Sn", "Sn", "Sn", "Sn", "Sn", "Sn", "Sn", "Sn", "Sn", "Sn", "Sn", "Sn", "Sn", "Sn", "Sn", "Sn", "Sn", "Sn", "Sn", "Sn", "Sn", "Sn", "Sn", "Sn", "Sn", "Sn", "Sn", "Sn", "Sn", "Sn", "Sn", "Sn", "Sn", "Sn", "Sn", "Sn", "Sn"], "positions_angstrom": [[-6.94, -2.577, 5.726], [-2.223, -2.577, 5.726], [-6.241, -8.182, 5.726], [-10.958, -8.182, 5.726], [-3.75, -4.874, 5.5], [-8.467, -4.874, 5.5], [-12.484, -10.479, 5.5], [-7.768, -10.479, 5.5], [-5.968, -0.68, 6.073], [-1.251, -0.68, 6.073], [-5.269, -6.285, 6.073], [-9.986, -6.285, 6.073], [-7.618, -3.858, 6.428], [-2.901, -3.858, 6.428], [-6.918, -9.462, 6.428], [-11.635, -9.462, 6.428], [-6.497, -4.857, 7.148], [-1.78, -4.857, 7.148], [-5.798, -10.462, 7.148], [-10.514, -10.462, 7.148], [-8.536, -3.304, 7.691], [-3.819, -3.304, 7.691], [-7.837, -8.909, 7.691], [-3.12, -8.909, 7.691], [-5.314, -1.093, 8.093], [-0.597, -1.093, 8.093], [-4.614, -6.698, 8.093], [-9.331, -6.698, 8.093], [-4.444, -2.289, 8.805], [-9.161, -2.289, 8.805], [-3.745, -7.894, 8.805], [-8.462, -7.894, 8.805], [-6.103, -5.302, 9.303], [-10.82, -5.302, 9.303], [-5.404, -10.906, 9.303], [-10.121, -10.906, 9.303], [-7.989, -1.587, 9.692], [-3.272, -1.587, 9.692], [-7.29, -7.192, 9.692], [-2.573, -7.192, 9.692], [-5.394, -3.239, 9.723], [-10.11, -3.239, 9.723], [-4.694, -8.843, 9.723], [-9.411, -8.843, 9.723], [-7.522, -4.59, 10.894], [-2.819, -4.584, 10.796], [-6.83, -10.177, 10.832], [-11.542, -10.206, 10.882], [-5.693, -0.554, 11.077], [-0.976, -0.571, 11.077], [-5.0, -6.185, 11.046], [-9.705, -6.165, 11.091], [-6.838, -2.505, 11.382], [-2.148, -2.5, 11.375], [-6.156, -8.107, 11.403], [-10.863, -8.108, 11.354], [-8.462, -5.484, 11.886], [-3.757, -5.466, 11.793], [-7.771, -11.048, 11.837], [-12.478, -11.111, 11.869], [-8.321, -1.099, 12.611], [-3.607, -0.997, 12.619], [-7.615, -6.668, 12.642], [-2.918, -6.634, 12.569], [-4.284, -4.258, 12.768], [-9.009, -4.35, 12.949], [-3.576, -9.98, 12.936], [-8.299, -9.836, 12.827], [-6.394, -2.948, 13.546], [-1.637, -2.823, 13.527], [-5.616, -8.486, 13.591], [-10.425, -8.45, 13.509], [-5.186, -3.926, 14.111], [-9.996, -3.881, 14.178], [-4.499, -9.527, 14.222], [-9.288, -9.483, 14.1], [-7.585, -1.498, 14.65], [-2.94, -1.436, 14.649], [-6.906, -7.081, 14.69], [-2.251, -7.027, 14.589], [-9.16, -2.984, 15.266], [-4.324, -3.015, 15.112], [-8.486, -8.592, 15.196], [-3.597, -8.641, 15.257], [-5.701, -5.322, 14.708], [-10.684, -5.17, 14.817], [-5.142, -10.827, 14.892], [-9.884, -10.849, 14.667], [-8.099, -5.921, 17.607], [-11.199, -6.074, 17.813], [-11.304, -11.571, 17.718], [-14.341, -5.974, 17.762], [-14.412, -11.605, 17.855], [-17.516, -11.666, 17.557], [-9.339, -3.163, 17.596], [-12.472, -3.304, 17.869], [-12.57, -8.869, 17.664], [-15.584, -3.196, 17.732], [-15.606, -8.813, 17.841], [-9.201, -8.806, 17.521], [-6.509, -3.199, 20.652], [-9.663, -3.228, 20.753], [-9.692, -8.827, 20.656], [-12.795, -3.217, 20.77], [-12.846, -8.829, 20.757], [-16.001, -8.8, 20.708], [-7.919, -5.986, 20.528], [-11.047, -6.042, 20.709], [-11.131, -11.604, 20.62], [-14.191, -6.0, 20.694], [-14.27, -11.621, 20.755], [-17.417, -11.593, 20.511], [-8.376, -6.026, 23.659], [-11.521, -6.026, 23.659], [-11.607, -11.631, 23.659], [-14.665, -6.026, 23.659], [-14.752, -11.631, 23.659], [-17.897, -11.631, 23.659], [-9.119, -3.224, 23.659], [-12.263, -3.224, 23.659], [-12.35, -8.829, 23.659], [-15.408, -3.224, 23.659], [-15.495, -8.829, 23.659], [-9.206, -8.829, 23.659], [-6.76, -3.224, 26.592], [-9.905, -3.224, 26.592], [-9.992, -8.829, 26.592], [-13.05, -3.224, 26.592], [-13.136, -8.829, 26.592], [-16.281, -8.829, 26.592], [-7.59, -6.026, 26.592], [-10.734, -6.026, 26.592], [-10.821, -11.631, 26.592], [-13.879, -6.026, 26.592], [-13.966, -11.631, 26.592], [-17.11, -11.631, 26.592]]}, "run_times": ["search of a film's placings with PET-MAD (136 atoms): 163 s on 16 vCPUs (AMD EPYC).", "r²SCAN+rVV10 relaxation of a slab, 5 runs (48 to 136 atoms): 40 to 496 s each on 16 vCPUs (AMD EPYC, Intel Xeon).", "r²SCAN+rVV10 levels of a slab (136 atoms): 64 s on 16 vCPUs (AMD EPYC)."]}